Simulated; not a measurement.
{"property": "capture of carriers at a defect's level", "host": "4H-SiC", "formula": "SiC", "space_group": "P6_3mc", "defect": "Be on a site of Si next to Cl on a site of C", "symbol": "Be_Si–Cl_C", "level": "(+1/0)", "lies_on": "the hexagonal site of C and the quasi-cubic site of Si", "series": ["Capture at the levels of Be_Si–Cl_C in 4H-SiC", "Capture at the (+1/0) level of Be_Si in 4H-SiC, alone and with a neighbouring defect", "Capture at the (+1/0) level of Cl_C in 4H-SiC, alone and with a neighbouring defect"], "method": "Every value is calculated by DFT, and not measured, in our plane-wave PAW DFT code. Each is under its method's name: the screened hybrid HSE06; DD-r²SCAN, which is r²SCAN with a share of 1/ε∞ = 0.151 of unscreened exact exchange; the middle-range hybrid HISS; or plain r²SCAN, whose gap is too narrow. The cell has 160 sites, on r²SCAN's lattice, with a shifted 2×2×2 k-mesh and smooth cutoffs centred on 390 eV (HSE06, DD-r²SCAN, HISS and r²SCAN). Each charge's start came from a search of many sites, shapes and spins in r²SCAN and HSE06, on an earlier build. HSE06 relaxed those starts. To find two states that a downhill path joins, one charge's structure is then given the other charge and relaxed. Each method relaxed both states at those spins, and followed each along the line through the minima, with closed shells kept unpolarised. Lower electronic states were searched for at both minima's structures, and not at the other points. The points take a looser SCF tolerance than the default, which moved a test's energy by under 0.2 meV. Where the carrier leaves its orbital on the defect, the difference of the two curves is extended as a straight line. Levels have Kumagai and Oba's correction (Phys. Rev. B 89, 195205), and count from that method's own band edges. The ions beyond the cell are added, as a second vibration that a point charge displaces, to the relaxation energies, Huang–Rhys factors, light, barriers and cross-sections. Cross-sections follow Alkauskas, Yan and Van de Walle (Phys. Rev. B 90, 075202), on each method's anharmonic curves. All take HSE06's electron–phonon coupling with the bands within 26 meV of the edge, uncorrected for the cell's charge, and a point charge's Sommerfeld factor at HSE06's harmonic mean mass. That analysis is by our own code. There is no spin–orbit coupling, dispersion term, vibrational entropy or narrowing of the gap by vibrations.", "lab_check": {"result": "This kind missed most of the marks that were set before it was compared with measurements. Only its levels passed. The figures are HSE06's, mostly for Si, Ge and GaN, and no gate oxide or silicon nitride was checked.", "levels": "Passed in HSE06 and DD-r²SCAN, and missed in the other two. 55 of 57 were found, and missed by 0.13 eV on average (10% of the gap), and by up to 0.67. DD-r²SCAN's missed by 0.13, HISS's by 0.18 and r²SCAN's by 0.28. Differences within a host missed by 0.14 eV, which is 90% of their mean size, though those over 0.2 eV had the right sign in 93% of pairs. The only three in oxides (Ga₂O₃ and ZnO) were all about 0.4 eV too shallow (34 to 71% of their depth). HSE06's gaps of GaN and AlN are 8% too narrow, and the other hybrids' 5 to 16% too wide. Oxides' gaps may be further off.", "relaxation_energies": "Missed. 20 were too large by 0.17 eV on average (53% of the measured mean), as an offset and not a factor, and the other hybrids' were larger still. In GaN about 0.07 eV of that comes from how the measured ones are defined. Changes within a host were good to 28%, and those over 0.1 eV had the right sign in 96% of pairs. Ten phonon energies were 37% too low, largely as they leave out the ions beyond the cell.", "light": "Missed. All 16 energies were too low, by 0.45 eV on average (17%; DD-r²SCAN's missed by 12% and HISS's by 11%) and by up to 1.3 in ZnO, though changes over 0.2 eV within a host all had the right sign. Ten widths in GaN were within 11% on average, but their order was unreliable.", "cross_sections": "Missed badly. 30 of 44 got a value. The 16 that release under three times their relaxation energy were off by a median factor of 10, and by up to 10⁵. The other 14 were off by a median factor of about 6,000, and by up to 10¹⁰ or more, nearly all too low, as were all 7 at attractive centres.", "barriers": "Missed. The cross-sections' own had a value for only 11, which missed by 0.02 eV on average, or as much as their size. Of the 16 classical barriers on the curves, 8 were under 0.1 eV, and the rest were 0.12 to 2.3 eV. So a high barrier or a small cross-section here doesn't show that the real capture is slow."}, "known_error": "A random sample, of 69 levels of 25 defects, was repeated in HSE06 in a cell about twice as large, at one k-point. In gaps over 2 eV the levels moved by 0.3% of the gap on average, the relaxation energies by 1.5% of their mean and the barriers by 5% of theirs. In narrower gaps those were 1.3%, 7% and 27%, the last mostly in a few cases. Cross-sections typically moved under twofold, but at worst by over 10⁵ (in Ge). By the later, fuller set of those repeats, about one in nine distances between the minima, and one in seven Huang–Rhys factors, moved by 10% or more. Searching 26 crossings in all coordinates changed their barriers by about 20% of their mean, and lowered 5 by over 0.1 eV. In a small cell, VASP's HSE06 repeated 172 sums of the two relaxation energies to 0.3% of their mean in the wider gaps, and to 0.5% in the narrower. In one more it ended in another electronic state, and was 55% higher. A barrier that rests on an extended curve is rough. Searching 61 defects again, with three times the random moves, found a lower state at 7 of their 183 stable charges (4%).", "definitions": "Q is the mass-weighted distance along the straight line from the higher charge's minimum (x = 0) to the lower's (x = 1). A charge's relaxation energy is its energy at the other's structure above its own minimum. Its phonon energy is from the cell's curvature along Q about that minimum, and its Huang–Rhys factor counts the phonons in its relaxation. A barrier on the curves is the least classical energy at which the two states meet, with the carrier at its band's edge. Tunnelling or a crossing off the line can make a real activation energy far lower, and a repulsive centre's field adds to it. Marcus's is (released − λ)²/4λ, for the mean relaxation energy λ, where the two are within twofold. A capture is inverted if it releases more than the final charge's relaxation energy. Light's energies are vertical ones, between the level and that band's edge. They're given where they lie in the gap and both charges keep the carrier on the defect, and don't show that it glows. A width is at half height, for a Gaussian. It takes one vibration along the line for all those in the cell, and so is narrower than they would give wherever soft and stiff ones both take part. A cross-section is for direct capture by many phonons alone, into one final structure, and is the coefficient over √(3kT/m), with the density-of-states mass. It leaves out capture through excited or hydrogen-like states, other vibrations, Auger capture and light, so a real one can be far larger. The carrier is taken to be in its band, though many oxides trap holes by themselves. A host's atom between the sites, with an empty site beside it, has sometimes just swung aside by about 1 Å, with its bonds whole. A small v is a vacancy.", "notes_with_values_in_HSE06_unless_they_name_another_method": ["Some of these results are doubtful; see the notes after them."], "band_gap_eV": {"HSE06": 3.14, "DD-r²SCAN": 3.5, "HISS": 3.68, "r²SCAN": 2.61}, "level_above_valence_band_eV": {"HSE06": 2.57, "DD-r²SCAN": 2.64, "HISS": 2.92, "r²SCAN": 2.08}, "distance_between_the_minima_u½Å": {"HSE06": 1.46, "DD-r²SCAN": 1.52, "HISS": 1.54, "r²SCAN": 1.46}, "longest_move_of_an_atom_Å": {"HSE06": 0.25, "DD-r²SCAN": 0.26, "HISS": 0.27, "r²SCAN": 0.25}, "part_of_each_relaxation_energy_from_ions_beyond_the_cell_eV": 0.09, "states": [{"charge": 1, "net_spin_μB": 0, "relaxation_energy_eV": {"HSE06": 0.7, "DD-r²SCAN": 0.78, "HISS": 0.81, "r²SCAN": 0.7}, "phonon_energy_meV": {"HSE06": 51, "DD-r²SCAN": 52, "HISS": 53, "r²SCAN": 52}, "Huang_Rhys_factor": {"HSE06": 13.0, "DD-r²SCAN": 14.0, "HISS": 14.0, "r²SCAN": 13.0}}, {"charge": 0, "net_spin_μB": 1, "structure_in_HSE06": "One Be lies 0.41 Å from a 4-fold site of Si, with 3 C at 1.80 to 1.81 Å and 1 Cl at 2.23 Å. One Cl lies on a 4-fold site of C, with 3 Si at 2.21 to 2.51 Å and 1 Be at 2.23 Å. Those two atoms are 2.23 Å apart.", "relaxation_energy_eV": {"HSE06": 0.43, "DD-r²SCAN": 0.56, "HISS": 0.56, "r²SCAN": 0.44}, "phonon_energy_meV": {"HSE06": 46, "DD-r²SCAN": 49, "HISS": 50, "r²SCAN": 46}, "Huang_Rhys_factor": {"HSE06": 8.1, "DD-r²SCAN": 10.0, "HISS": 10.0, "r²SCAN": 8.4}}], "electron_capture": {"reaction": "Be_Si–Cl_C(+1) + e⁻ → Be_Si–Cl_C(0)", "centre": "attractive", "energy_released_eV": {"HSE06": 0.58, "DD-r²SCAN": 0.86, "HISS": 0.76, "r²SCAN": 0.53}, "barrier_rests_on_an_extended_curve_in": "HSE06, DD-r²SCAN and r²SCAN", "barrier_on_the_curves_eV": {"HSE06": 0.03, "DD-r²SCAN": "0.0 to 0.1, by where the extension begins", "HISS": 0.08, "r²SCAN": 0.0}, "Marcus's_barrier_eV": {"HSE06": 0.0, "DD-r²SCAN": 0.01, "HISS": 0.0, "r²SCAN": 0.0}, "emitted_light_eV": {"HSE06": 0.15, "DD-r²SCAN": 0.31, "HISS": 0.19, "r²SCAN": 0.09}, "absorbed_light_that_frees_the_carrier_eV": {"HSE06": 1.27, "DD-r²SCAN": 1.64, "HISS": 1.57, "r²SCAN": 1.23}, "doubts_on_the_cross_section": "A value over 1.2e-13 cm² passes what s-wave scattering allows at 300 K, so it only shows that the capture is very fast.", "direct_multiphonon_cross_section_at_300_K_cm²": {"HSE06": 1.5e-13, "HISS": 9.6e-14, "r²SCAN": 2.3e-13}, "its_range_among_the_hybrids_in_decades": 0.2, "in_HSE06": {"coupling_eV_per_u½Å": 0.077, "coupling_taken_at": "Be_Si–Cl_C(0)", "Sommerfeld_factor_at_300_K": 9.5, "coefficient_at_300_K_cm³_per_s": 3e-06, "cross_section_cm²": {"150 K": 2.9e-13, "450 K": 1.1e-13}, "its_activation_energy_near_300_K_eV": -0.02}}, "hole_capture": {"reaction": "Be_Si–Cl_C(0) + h⁺ → Be_Si–Cl_C(+1)", "centre": "neutral", "energy_released_eV": {"HSE06": 2.57, "DD-r²SCAN": 2.64, "HISS": 2.92, "r²SCAN": 2.08}, "barrier_rests_on_an_extended_curve_in": "HSE06, DD-r²SCAN and HISS", "Marcus's_barrier_eV": {"HSE06": 1.78, "DD-r²SCAN": 1.45, "HISS": 1.82, "r²SCAN": 0.99}, "emitted_light_eV": {"HSE06": 1.87, "DD-r²SCAN": 1.86, "HISS": 2.11, "r²SCAN": 1.38}, "its_width_at_0_K_eV": {"HSE06": 0.48, "DD-r²SCAN": 0.49, "HISS": 0.5, "r²SCAN": 0.47}, "absorbed_light_that_frees_the_carrier_eV": {"HSE06": 2.99, "DD-r²SCAN": 3.2, "HISS": 3.49, "r²SCAN": 2.52}, "doubts_on_the_cross_section": "In HSE06 the capture releases over three times its relaxation energy, where one vibration gives far too little, and other routes usually take over.", "direct_multiphonon_cross_section_at_300_K_cm²": {"HSE06": "under 1e-24", "DD-r²SCAN": "under 1e-24", "HISS": "under 1e-24", "r²SCAN": 6.2e-22}, "in_HSE06": {"coupling_eV_per_u½Å": 0.0075, "coupling_taken_at": "Be_Si–Cl_C(+1)", "Sommerfeld_factor_at_300_K": 1.0}}, "agreement_between_methods": {"the_level_lies": {"in the gap's upper half": "HSE06, DD-r²SCAN, HISS and r²SCAN"}, "the_lower_barrier_on_the_curves_is": {"the electron's": "HSE06, HISS and r²SCAN"}, "the_electron's_capture_is": {"inverted": "HSE06, DD-r²SCAN, HISS and r²SCAN"}, "the_hole's_capture_is": {"inverted": "HSE06, DD-r²SCAN, HISS and r²SCAN"}, "range_of_λ_among_the_hybrids_as_percent_of_its_mean": 19}, "atoms_in_HSE06": {"orbital_that_takes_the_carrier": "By Löwdin's projections at x = 0.5 and one k-point, which can make like atoms differ, it has 31% on Si1 (mostly p), and 23% on the half of the atoms that is furthest from the defect.", "bonds_and_near_distances_that_change_most_Å_from_+1_to_0": ["Si1–Cl1 2.252 → 2.507", "Si5–Si1 2.855 → 2.630", "Si6–Si1 2.857 → 2.639", "Si4–Si1 2.842 → 2.625", "Si3–Cl1 2.271 → 2.218", "Si2–Cl1 2.252 → 2.210"], "columns": "atom | place at x = 0, in Å from the defect's middle | move to x = 1, in Å | moments at x = 0 and 1, in μB | Bader charges likewise", "nearest_atoms": ["Be1 | -0.91 -0.53 0.38 | 0.03 0.01 -0.01 | 0.00 0.00 | 1.66 1.66", "Cl1 | 0.91 0.53 -0.38 | 0.01 0.00 -0.01 | 0.00 0.02 | -0.93 -0.91", "C1 | -0.57 -2.12 -0.40 | 0.00 -0.01 0.00 | 0.00 0.00 | -2.88 -2.88", "C2 | -2.12 0.56 -0.40 | 0.00 -0.01 0.00 | 0.00 0.00 | -2.88 -2.88", "C3 | -0.57 -0.33 2.14 | 0.00 -0.01 0.00 | 0.00 0.00 | -2.88 -2.88", "Si1 | 0.97 2.66 0.34 | 0.00 0.24 0.09 | 0.00 0.26 | 2.84 2.43", "Si2 | 2.79 -0.49 0.35 | -0.03 0.01 -0.02 | 0.00 0.01 | 2.84 2.85", "Si3 | 0.97 0.56 -2.65 | 0.00 0.00 0.04 | 0.00 0.00 | 2.83 2.85", "C4 | 0.98 2.35 2.14 | 0.00 -0.02 0.04 | 0.00 0.04 | -2.85 -2.91", "Si4 | -0.57 5.04 0.23 | 0.02 -0.02 0.01 | 0.00 0.07 | 2.86 2.84", "Si5 | 0.98 4.15 2.78 | 0.00 -0.01 -0.03 | 0.00 0.07 | 2.85 2.83", "Si6 | 2.53 5.05 0.23 | -0.02 -0.02 0.01 | 0.00 0.07 | 2.86 2.84"]}, "curves_in_HSE06": {"columns": "x | Q in u½Å | the cell's energy in eV above its own minimum, of Be_Si–Cl_C(+1) | of Be_Si–Cl_C(0). Brackets mark a point that the curve leaves out, as one charge's electrons are changing their state there or before it, and a dash one that wasn't obtained.", "points": ["-1.69 | -2.46 | 2.651 | –", "-1.31 | -1.91 | 1.440 | –", "-0.91 | -1.32 | 0.632 | –", "-0.47 | -0.68 | 0.156 | (0.559)", "0.00 | 0.00 | 0.000 | 0.340", "0.25 | 0.36 | 0.040 | 0.228", "0.50 | 0.73 | 0.158 | 0.114", "0.75 | 1.09 | 0.348 | 0.031", "1.00 | 1.46 | 0.608 | 0.000", "1.97 | 2.87 | 2.306 | 0.627", "2.41 | 3.51 | (3.472) | 1.418", "2.86 | 4.16 | (4.958) | 2.614"]}, "host_crystal": {"primitive_cell_Å": ["3.0779 0.0000 0.0000", "-1.5390 2.6655 0.0000", "0.0000 0.0000 10.0772"], "supercell_matrix": [[0, 4, 0], [2, -1, -1], [-5, -2, 0]], "nearest_image_Å": 12.3, "means_over_directions_in_r²SCAN": {"optical_permittivity": 6.64, "static_permittivity": 10.0, "mean_longitudinal_optical_phonon_meV": 121}, "masses_of_one_band_and_valley_in_HSE06": {"electron": {"density_of_states": 0.35, "harmonic_mean": 0.34}, "hole": {"density_of_states": 1.6, "harmonic_mean": 0.68}}}, "notes_on_the_results": {"notes_with_values_in_HSE06_unless_they_name_another_method": ["This Be_Si–Cl_C(+1) lies 0.06 eV above the lowest that was found at that charge, which lies on the hexagonal site of Si and the quasi-cubic site of C. The level between the two charges' lowest states, which needs a change of site, is at 2.62 eV from the valence band's edge.", "In HSE06 and r²SCAN part of the carrier's orbital lies far from the defect's middle, so its values may depend on the cell's size.", "In DD-r²SCAN the range of the electron's barrier includes an extension from a point at which two orbitals seem to mix, which tends to be too high.", "In DD-r²SCAN and r²SCAN the carrier changes its orbital on the defect between the minima. The curves keep to one orbital, so barriers beyond that change are less sure.", "In HISS the carrier moves to other atoms on the way to the conduction band, and the curves follow it. Its first orbital might give a lower barrier."]}, "run_times": ["HSE06 relaxation and search for lower electronic states in our DFT code, 3 runs (160 atoms): 20 to 24 s each on one H100.", "HSE06 in our DFT code: both charges' relaxations, the points of both curves, and the searches for lower electronic states (160 atoms): 144 s on one H100.", "HSE06 relaxation of the perfect supercell, and band edges in the primitive cell, in our DFT code (160 atoms): 12 s on one H200.", "HSE06 electron–phonon couplings with the band edges in our DFT code (160 atoms): 127 s on one H100.", "DD-r²SCAN in our DFT code: both charges' relaxations, the points of both curves, and the searches for lower electronic states (160 atoms): 183 s on one H100.", "DD-r²SCAN relaxation of the perfect supercell, and band edges in the primitive cell, in our DFT code (160 atoms): 15 s on one H100.", "HISS in our DFT code: both charges' relaxations, the points of both curves, and the searches for lower electronic states (160 atoms): 263 s on one H100.", "HISS relaxation of the perfect supercell, and band edges in the primitive cell, in our DFT code (160 atoms): 33 s on one H200.", "r²SCAN in our DFT code: both charges' relaxations, the points of both curves, and the searches for lower electronic states (160 atoms): 719 s on 32 vCPUs (Intel Xeon 6975P-C).", "r²SCAN relaxation of the perfect supercell, and band edges in the primitive cell, in our DFT code (160 atoms): 17 s on 32 vCPUs (AMD EPYC)."]}